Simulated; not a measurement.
{"formula": "Cd4Se3S", "space_group": "Pmn2_1", "property": "dielectric response", "method": {"name": "r²SCAN perturbation theory for the field, and r²SCAN+rVV10 finite displacements for the vibrations, at 0 K", "program": "dft", "known_error": "In our tests against measurements, in r²SCAN, electronic permittivities of main-group and closed-shell compounds were typically 4% too high (65 crystals), and static ones under 20 were 4% off (85, mostly measured at room temperature)."}, "notes": ["In our tests on crystals that have gaps under 1.5 eV and no Pb or Bi, the electronic permittivity was up to 40% off.", "The indices and the reflectance, at normal incidence, hold well below the gap and above the vibrations, and the polarisability is by Clausius and Mossotti's relation. A single permittivity is a mean over directions, and the single index and the reflectance follow from the mean electronic permittivity. The principal indices are listed lowest first, and the birefringence is their spread.", "Tensors have x along a and y in the plane of a and b, and a Born tensor is that of the atom at its site's listed position, with a row for each direction of the field. An element's sites are numbered in the structure's order.", "The listed frequencies are harmonic, at Γ and transverse, with each degenerate set given once. Stability away from Γ wasn't calculated.", "The static permittivity is for a cell that keeps its shape, so it leaves out any part from a piezoelectric strain.", "The remaining notes are on the crystal's structure and ground state.", "The gap in r²SCAN+rVV10 is typically 20 to 30% too narrow, by our tests."], "caution": "Some of these results are doubtful; see the notes after them.", "structure": {"cell": {"a": 8.544, "b": 7.399, "c": 6.966}, "sites": [["Cd", "2a", 0, 0.1551, 0], ["Cd", "2a", 0, 0.83, 0.4846], ["Cd", "4b", 0.2437, 0.6707, 0.0009], ["Se", "2a", 0, 0.1633, 0.6203], ["Se", "4b", 0.2491, 0.3324, 0.1211], ["S", "2a", 0, 0.8316, 0.1202]], "relaxed_in": "r²SCAN+rVV10", "starting_structure": "a calculated one from the Alexandria database"}, "values": {"static_permittivity": 9.41, "electronic_permittivity": 6.12, "ionic_permittivity": 3.3, "refractive_index": 2.47, "principal_refractive_indices": [2.467, 2.468, 2.484], "birefringence": 0.017, "reflectance_below_the_gap": 0.18, "electronic_polarisability_Å3_per_formula_unit": 33.1, "static_permittivity_tensor": [[9.23, 0, 0], [0, 9.23, 0], [0, 0, 9.78]], "electronic_permittivity_tensor": [[6.09, 0, 0], [0, 6.09, 0], [0, 0, 6.17]], "born_charges_e": [{"site": "Cd1", "mean": 2.21, "tensor": [[2.17, 0, 0], [0, 2.16, 0.01], [0, 0.03, 2.29]]}, {"site": "Cd2", "mean": 2.19, "tensor": [[2.18, 0, 0], [0, 2.2, 0], [0, 0, 2.2]]}, {"site": "Cd3", "mean": 2.2, "tensor": [[2.16, 0.02, 0.02], [0.02, 2.16, 0], [0.02, -0.01, 2.28]]}, {"site": "Se1", "mean": -2.14, "tensor": [[-2.12, 0, 0], [0, -2.1, -0.05], [0, 0.01, -2.2]]}, {"site": "Se2", "mean": -2.14, "tensor": [[-2.1, -0.05, 0.04], [0, -2.11, -0.03], [-0.02, 0, -2.21]]}, {"site": "S", "mean": -2.38, "tensor": [[-2.36, 0, 0], [0, -2.35, 0], [0, 0.02, -2.43]]}], "infrared_active_frequencies_cm-1": [33, 41, 49, 50, 52, 53, 58, 59, 59, 63, 109, 117, 126, 128, 129, 137, 167, 169, 172, 174, 176, 176, 177, 181, 185, 185, 188, 188, 192, 194, 267, 268, 269, 270, 271], "permittivity_that_each_adds": [0.0, 0.0, 0.0, 0.0, 0.0, 0.0, 0.0, 0.0, 0.0, 0.01, 0.0, 0.0, 0.0, 0.0, 0.0, 0.0, 0.94, 0.5, 0.81, 0.04, 0.37, 0.05, 0.0, 0.06, 0.0, 0.01, 0.01, 0.01, 0.0, 0.0, 0.17, 0.06, 0.01, 0.11, 0.15], "other_optical_frequencies_cm-1": [32, 34, 48, 57, 108, 175, 176, 180, 188, 272], "highest_polar_longitudinal_frequency_cm-1": 285}, "measured": ["Measured on CdSe0.75S0.25 (alloy, P63mc): refractive index 2.38 (film, transmission)."], "ground_state": {"method": "r²SCAN+rVV10", "program": "dft", "energy_above_hull_meV_per_atom": 2, "magnetic_order": "none"}, "notes_on_the_results": {"notes": ["The least direct gap is only 1.20 eV in r²SCAN, whose gaps are usually too narrow, so the electronic permittivity and the figures that follow from it may be too large. In our tests r²SCAN's ε∞ was 7% above measurement in GaAs, but 29% in Cu₂O, whose band edge has d states.", "Of the 3.30 that the ions add to the mean permittivity, 0.94 comes from the vibration at 167 cm⁻¹ (kinetic energy 66% Se and 34% Cd), 0.81 from that at 172 cm⁻¹ (62% Se and 38% Cd) and 0.50 from that at 169 cm⁻¹ (78% Se and 22% Cd). The polar vibrations' mean frequency, weighted by what each adds and taken over inverse squares, is 179 cm⁻¹.", "The lowest optical vibration's kinetic energy is 65% Cd and 34% Se, and the highest one's 87% S and 11% Cd."]}, "run_times": {"this_property": ["r²SCAN+rVV10 finite-difference Γ-point phonons with their ground state (16 atoms, 54 k-points): 14 s on one H100 GPU.", "r²SCAN DFPT permittivity and Born charges with their ground state (16 atoms, 54 k-points, 250-point k-mesh for the density and further k-points of its own for the field's response): 12 s on one H100 GPU.", "Together these used 26 s of an H100."]}}